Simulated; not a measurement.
{"material": "amorphous Hf₀.₈Ca₀.₂O₁.₈ on GaN", "family": "amorphous insulators on GaN and silicon carbide", "design": {"channel": "GaN", "host": "Hf", "guest": "Ca", "share": 0.2, "nitrogen": 0}, "what": "one periodic stack of amorphous Hf₀.₈Ca₀.₂O₁.₈ and GaN(0001), with two interfaces", "formula": "Ca8Ga120Hf32H18N120O81", "method": "Quenched from the melt with the learned potential PET-MAD, and partly relaxed in r²SCAN with the channel's inner planes held. The barriers use this stack's line-up, HSE06 edges for the channel, and dielectric-dependent PBE0 edges for the vibrating glass. The channel is two mirrored halves, whose backs are capped with hydrogen and face each other across a gap.", "check_against_measurements": {"summary": "Barriers for holes were compared with 18 photoemission values from three groups, mostly of simple oxides on GaN. A change of insulator within one group's values was 0.63 eV off, against 1.03 eV for predicting no change, but among the metal oxides alone it was hardly better than predicting no change. Barriers for electrons failed the same check (1.6 eV off, no better than no change), and oxynitrides, the interface's own dipole and the other properties are unchecked.", "properties": {"barrier for holes": {"bar": "missed, with an error in a change of 0.63 eV, where 0.5 was allowed and predicting no change gives 1.03", "least_change_taken_as_resolved": "0.65 eV"}}, "failed": {"barrier for electrons": "an error in a change of 1.63 eV, against a bar of 0.50 and 1.60 for predicting no change"}}, "caveats": ["The hybrid's gaps of these glasses can miss those of real films by about 2 eV either way. Silica's is 9.9 eV against a measured 8.9 (Afanas'ev and Stesmans, 2000), and MgO's barriers on GaN are 2.3 eV for holes and 0.1 for electrons, against a measured 1.2 and 2.8 (Supardan and colleagues, 2019)."], "caution": "Some of these results are doubtful; see the notes after them.", "against_photoemission": "This very pair wasn't compared. In the check's HfO₂ on GaN, the barrier for holes is 0.31 eV above the median of 2 series of measurements (whose values span 1.3 eV). This design may miss by another amount.", "quench_ps": 13.8, "barriers_ev": {"electrons": 1.861, "holes": 1.221}, "r2scan_gap_at_one_k_point_ev": 2.409, "largest_force_left_ev_angstrom": 0.115, "structure_from_learned_potential": {"lattice_angstrom": [[9.567, 5.524, 0.0], [-9.567, 5.524, 0.0], [0.0, 0.0, 48.047]], "sites_fractional": [["Ga", 0.0059, 0.5021, 0.5844], ["Ga", 0.1652, 0.8306, 0.5841], ["Ga", 0.999, 0.9957, 0.584], ["Ga", 0.1685, 0.3309, 0.5846], ["Ga", 0.3329, 0.6657, 0.581], ["Ga", 0.3332, 0.1648, 0.5853], ["Ga", 0.5027, 0.5002, 0.5828], ["Ga", 0.6711, 0.8344, 0.5837], ["Ga", 0.5034, 0.9982, 0.5843], ["Ga", 0.665, 0.3309, 0.5848], ["Ga", 0.8302, 0.6602, 0.5829], ["Ga", 0.8366, 0.1723, 0.5828], ["N", 0.166, 0.6675, 0.5695], ["N", 0.3335, 0.9979, 0.5719], ["N", 0.1673, 0.1635, 0.5714], ["N", 0.3335, 0.4964, 0.5706], ["N", 0.5027, 0.8336, 0.5701], ["N", 0.4983, 0.3301, 0.5708], ["N", 0.6686, 0.6666, 0.5696], ["N", 0.8378, 0.0044, 0.5707], ["N", 0.667, 0.1671, 0.5705], ["N", 0.8345, 0.4944, 0.5713], ["N", 0.9979, 0.8292, 0.5706], ["N", 0.0061, 0.3367, 0.5704], ["Ga", 0.1659, 0.6667, 0.5294], ["Ga", 0.3334, 0.9998, 0.5306], ["Ga", 0.167, 0.1664, 0.5303], ["Ga", 0.3331, 0.4988, 0.5298], ["Ga", 0.5009, 0.8341, 0.5297], ["Ga", 0.4997, 0.3325, 0.5301], ["Ga", 0.667, 0.6669, 0.5295], ["Ga", 0.8341, 0.0007, 0.53], ["Ga", 0.6665, 0.1669, 0.53], ["Ga", 0.8335, 0.4987, 0.5302], ["Ga", 0.9998, 0.8328, 0.53], ["Ga", 0.0012, 0.3342, 0.5299], ["N", 0.0, 0.5, 0.5166], ["N", 0.1667, 0.8333, 0.5166], ["N", 0.0, 0.0, 0.5166], ["N", 0.1667, 0.3333, 0.5166], ["N", 0.3333, 0.6667, 0.5166], ["N", 0.3333, 0.1667, 0.5166], ["N", 0.5, 0.5, 0.5166], ["N", 0.6667, 0.8333, 0.5166], ["N", 0.5, 0.0, 0.5166], ["N", 0.6667, 0.3333, 0.5166], ["N", 0.8333, 0.6667, 0.5166], ["N", 0.8333, 0.1667, 0.5166], ["Ga", 0.0, 0.5, 0.4759], ["Ga", 0.1667, 0.8333, 0.4759], ["Ga", 0.0, 0.0, 0.4759], ["Ga", 0.1667, 0.3333, 0.4759], ["Ga", 0.3333, 0.6667, 0.4759], ["Ga", 0.3333, 0.1667, 0.4759], ["Ga", 0.5, 0.5, 0.4759], ["Ga", 0.6667, 0.8333, 0.4759], ["Ga", 0.5, 0.0, 0.4759], ["Ga", 0.6667, 0.3333, 0.4759], ["Ga", 0.8333, 0.6667, 0.4759], ["Ga", 0.8333, 0.1667, 0.4759], ["N", 0.1667, 0.6667, 0.4625], ["N", 0.3333, 1.0, 0.4625], ["N", 0.1667, 0.1667, 0.4625], ["N", 0.3333, 0.5, 0.4625], ["N", 0.5, 0.8333, 0.4625], ["N", 0.5, 0.3333, 0.4625], ["N", 0.6667, 0.6667, 0.4625], ["N", 0.8333, 1.0, 0.4625], ["N", 0.6667, 0.1667, 0.4625], ["N", 0.8333, 0.5, 0.4625], ["N", 0.0, 0.8333, 0.4625], ["N", 1.0, 0.3333, 0.4625], ["Ga", 0.1667, 0.6667, 0.4218], ["Ga", 0.3333, 1.0, 0.4218], ["Ga", 0.1667, 0.1667, 0.4218], ["Ga", 0.3333, 0.5, 0.4218], ["Ga", 0.5, 0.8333, 0.4218], ["Ga", 0.5, 0.3333, 0.4218], ["Ga", 0.6667, 0.6667, 0.4218], ["Ga", 0.8333, 1.0, 0.4218], ["Ga", 0.6667, 0.1667, 0.4218], ["Ga", 0.8333, 0.5, 0.4218], ["Ga", 0.0, 0.8333, 0.4218], ["Ga", 1.0, 0.3333, 0.4218], ["N", 0.0, 0.5, 0.4085], ["N", 0.1667, 0.8333, 0.4085], ["N", 0.0, 0.0, 0.4085], ["N", 0.1667, 0.3333, 0.4085], ["N", 0.3333, 0.6667, 0.4085], ["N", 0.3333, 0.1667, 0.4085], ["N", 0.5, 0.5, 0.4085], ["N", 0.6667, 0.8333, 0.4085], ["N", 0.5, 0.0, 0.4085], ["N", 0.6667, 0.3333, 0.4085], ["N", 0.8333, 0.6667, 0.4085], ["N", 0.8333, 0.1667, 0.4085], ["Ga", 0.0, 0.5, 0.3677], ["Ga", 0.1667, 0.8333, 0.3677], ["Ga", 0.0, 0.0, 0.3677], ["Ga", 0.1667, 0.3333, 0.3677], ["Ga", 0.3333, 0.6667, 0.3677], ["Ga", 0.3333, 0.1667, 0.3677], ["Ga", 0.5, 0.5, 0.3677], ["Ga", 0.6667, 0.8333, 0.3677], ["Ga", 0.5, 0.0, 0.3677], ["Ga", 0.6667, 0.3333, 0.3677], ["Ga", 0.8333, 0.6667, 0.3677], ["Ga", 0.8333, 0.1667, 0.3677], ["N", 0.1667, 0.6667, 0.3544], ["N", 0.3333, 1.0, 0.3544], ["N", 0.1667, 0.1667, 0.3544], ["N", 0.3333, 0.5, 0.3544], ["N", 0.5, 0.8333, 0.3544], ["N", 0.5, 0.3333, 0.3544], ["N", 0.6667, 0.6667, 0.3544], ["N", 0.8333, 1.0, 0.3544], ["N", 0.6667, 0.1667, 0.3544], ["N", 0.8333, 0.5, 0.3544], ["N", 0.0, 0.8333, 0.3544], ["N", 1.0, 0.3333, 0.3544], ["H", 0.3333, 1.0, 0.3332], ["H", 0.1667, 0.1667, 0.3332], ["H", 0.3333, 0.5, 0.3332], ["H", 0.5, 0.8333, 0.3332], ["H", 0.6667, 0.6667, 0.3332], ["H", 0.6667, 0.1667, 0.3332], ["H", 0.8333, 0.5, 0.3332], ["H", 0.0, 0.8333, 0.3332], ["H", 1.0, 0.3333, 0.3332], ["Ga", 0.9944, 0.503, 0.0011], ["Ga", 0.1703, 0.8333, 0.0015], ["Ga", 0.0007, 0.0076, 0.0023], ["Ga", 0.172, 0.3414, 0.0001], ["Ga", 0.3312, 0.6694, 0.9994], ["Ga", 0.3274, 0.1627, 0.9998], ["Ga", 0.5033, 0.5069, 0.9968], ["Ga", 0.6615, 0.8372, 1.0], ["Ga", 0.4993, 0.9998, 0.0019], ["Ga", 0.6632, 0.3339, 0.9981], ["Ga", 0.8309, 0.6718, 0.0016], ["Ga", 0.8345, 0.1744, 0.9992], ["N", 0.1639, 0.6647, 0.0142], ["N", 0.3328, 0.0003, 0.0146], ["N", 0.1677, 0.1722, 0.014], ["N", 0.3382, 0.5064, 0.0124], ["N", 0.4959, 0.8326, 0.0144], ["N", 0.497, 0.3351, 0.0111], ["N", 0.6655, 0.6722, 0.0136], ["N", 0.8312, 0.0053, 0.0125], ["N", 0.6682, 0.1711, 0.0129], ["N", 0.8254, 0.5012, 0.0132], ["N", 0.0024, 0.8391, 0.0133], ["N", 0.0012, 0.3379, 0.0132], ["Ga", 0.1669, 0.6662, 0.0544], ["Ga", 0.3333, 0.0002, 0.0546], ["Ga", 0.1677, 0.1679, 0.0544], ["Ga", 0.3349, 0.5013, 0.0533], ["Ga", 0.4992, 0.8326, 0.0544], ["Ga", 0.5, 0.3342, 0.0528], ["Ga", 0.6656, 0.6669, 0.0539], ["Ga", 0.8323, 0.0006, 0.0539], ["Ga", 0.6674, 0.1678, 0.0538], ["Ga", 0.8317, 0.4996, 0.054], ["Ga", 0.0006, 0.834, 0.0543], ["Ga", 0.0004, 0.3337, 0.0539], ["N", 0.0, 0.5, 0.0674], ["N", 0.1667, 0.8333, 0.0674], ["N", 0.0, 0.0, 0.0674], ["N", 0.1667, 0.3333, 0.0674], ["N", 0.3333, 0.6667, 0.0674], ["N", 0.3333, 0.1667, 0.0674], ["N", 0.5, 0.5, 0.0674], ["N", 0.6667, 0.8333, 0.0674], ["N", 0.5, 0.0, 0.0674], ["N", 0.6667, 0.3333, 0.0674], ["N", 0.8333, 0.6667, 0.0674], ["N", 0.8333, 0.1667, 0.0674], ["Ga", 0.0, 0.5, 0.1081], ["Ga", 0.1667, 0.8333, 0.1081], ["Ga", 0.0, 0.0, 0.1081], ["Ga", 0.1667, 0.3333, 0.1081], ["Ga", 0.3333, 0.6667, 0.1081], ["Ga", 0.3333, 0.1667, 0.1081], ["Ga", 0.5, 0.5, 0.1081], ["Ga", 0.6667, 0.8333, 0.1081], ["Ga", 0.5, 0.0, 0.1081], ["Ga", 0.6667, 0.3333, 0.1081], ["Ga", 0.8333, 0.6667, 0.1081], ["Ga", 0.8333, 0.1667, 0.1081], ["N", 0.1667, 0.6667, 0.1214], ["N", 0.3333, 1.0, 0.1214], ["N", 0.1667, 0.1667, 0.1214], ["N", 0.3333, 0.5, 0.1214], ["N", 0.5, 0.8333, 0.1214], ["N", 0.5, 0.3333, 0.1214], ["N", 0.6667, 0.6667, 0.1214], ["N", 0.8333, 1.0, 0.1214], ["N", 0.6667, 0.1667, 0.1214], ["N", 0.8333, 0.5, 0.1214], ["N", 0.0, 0.8333, 0.1214], ["N", 1.0, 0.3333, 0.1214], ["Ga", 0.1667, 0.6667, 0.1622], ["Ga", 0.3333, 1.0, 0.1622], ["Ga", 0.1667, 0.1667, 0.1622], ["Ga", 0.3333, 0.5, 0.1622], ["Ga", 0.5, 0.8333, 0.1622], ["Ga", 0.5, 0.3333, 0.1622], ["Ga", 0.6667, 0.6667, 0.1622], ["Ga", 0.8333, 1.0, 0.1622], ["Ga", 0.6667, 0.1667, 0.1622], ["Ga", 0.8333, 0.5, 0.1622], ["Ga", 0.0, 0.8333, 0.1622], ["Ga", 1.0, 0.3333, 0.1622], ["N", 0.0, 0.5, 0.1755], ["N", 0.1667, 0.8333, 0.1755], ["N", 0.0, 0.0, 0.1755], ["N", 0.1667, 0.3333, 0.1755], ["N", 0.3333, 0.6667, 0.1755], ["N", 0.3333, 0.1667, 0.1755], ["N", 0.5, 0.5, 0.1755], ["N", 0.6667, 0.8333, 0.1755], ["N", 0.5, 0.0, 0.1755], ["N", 0.6667, 0.3333, 0.1755], ["N", 0.8333, 0.6667, 0.1755], ["N", 0.8333, 0.1667, 0.1755], ["Ga", 0.0, 0.5, 0.2162], ["Ga", 0.1667, 0.8333, 0.2162], ["Ga", 0.0, 0.0, 0.2162], ["Ga", 0.1667, 0.3333, 0.2162], ["Ga", 0.3333, 0.6667, 0.2162], ["Ga", 0.3333, 0.1667, 0.2162], ["Ga", 0.5, 0.5, 0.2162], ["Ga", 0.6667, 0.8333, 0.2162], ["Ga", 0.5, 0.0, 0.2162], ["Ga", 0.6667, 0.3333, 0.2162], ["Ga", 0.8333, 0.6667, 0.2162], ["Ga", 0.8333, 0.1667, 0.2162], ["N", 0.1667, 0.6667, 0.2295], ["N", 0.3333, 1.0, 0.2295], ["N", 0.1667, 0.1667, 0.2295], ["N", 0.3333, 0.5, 0.2295], ["N", 0.5, 0.8333, 0.2295], ["N", 0.5, 0.3333, 0.2295], ["N", 0.6667, 0.6667, 0.2295], ["N", 0.8333, 1.0, 0.2295], ["N", 0.6667, 0.1667, 0.2295], ["N", 0.8333, 0.5, 0.2295], ["N", 0.0, 0.8333, 0.2295], ["N", 1.0, 0.3333, 0.2295], ["H", 0.3333, 1.0, 0.2508], ["H", 0.1667, 0.1667, 0.2508], ["H", 0.3333, 0.5, 0.2508], ["H", 0.5, 0.8333, 0.2508], ["H", 0.6667, 0.6667, 0.2508], ["H", 0.6667, 0.1667, 0.2508], ["H", 0.8333, 0.5, 0.2508], ["H", 0.0, 0.8333, 0.2508], ["H", 1.0, 0.3333, 0.2508], ["O", 0.6927, 0.9808, 0.8648], ["O", 0.894, 0.3798, 0.6752], ["Hf", 0.3611, 0.0397, 0.8083], ["O", 0.0353, 0.0957, 0.7562], ["O", 0.5096, 0.4596, 0.8573], ["Hf", 0.2183, 0.2782, 0.7625], ["Hf", 0.173, 0.9012, 0.6997], ["O", 0.9675, 0.5079, 0.9633], ["O", 0.2317, 0.0706, 0.7254], ["O", 0.4531, 0.6509, 0.716], ["Hf", 0.0258, 0.1945, 0.9425], ["O", 0.5798, 0.3239, 0.6749], ["O", 0.828, 0.7494, 0.8536], ["O", 0.4146, 0.705, 0.7792], ["Hf", 0.4926, 0.1505, 0.6455], ["Hf", 0.4013, 0.2227, 0.7057], ["Ca", 0.525, 0.0524, 0.8692], ["Hf", 0.6457, 0.5004, 0.6474], ["O", 0.6576, 0.3043, 0.9582], ["O", 0.1398, 0.8034, 0.623], ["O", 0.1498, 0.3014, 0.6237], ["O", 0.6397, 0.7101, 0.8076], ["O", 0.2555, 0.8888, 0.7753], ["O", 0.0048, 0.1506, 0.903], ["O", 0.1714, 0.4957, 0.6778], ["O", 0.6559, 0.5316, 0.7217], ["Hf", 0.0306, 0.4418, 0.714], ["O", 0.3117, 0.8547, 0.715], ["Hf", 0.8443, 0.4276, 0.8572], ["O", 0.5041, 0.5349, 0.6743], ["O", 0.7832, 0.6842, 0.6707], ["O", 0.3455, 0.06, 0.6771], ["Hf", 0.9673, 0.7964, 0.6463], ["O", 0.3665, 0.9147, 0.8368], ["Hf", 0.1495, 0.1474, 0.6488], ["O", 0.8234, 0.6367, 0.6217], ["O", 0.0451, 0.7355, 0.9158], ["O", 0.1486, 0.8041, 0.9634], ["O", 0.0124, 0.9764, 0.6228], ["O", 0.0398, 0.8094, 0.7325], ["O", 0.9859, 0.1659, 0.6663], ["Hf", 0.8438, 0.6381, 0.7383], ["O", 0.5693, 0.7727, 0.9115], ["Hf", 0.1398, 0.6355, 0.9358], ["Ca", 0.499, 0.6943, 0.6428], ["Hf", 0.5764, 0.4039, 0.8899], ["O", 0.4992, 0.9953, 0.9641], ["O", 0.6568, 0.8655, 0.6839], ["O", 0.5431, 0.5441, 0.9597], ["O", 0.5437, 0.2021, 0.7987], ["Hf", 0.8409, 0.3556, 0.9339], ["O", 0.3575, 0.1627, 0.8373], ["O", 0.5217, 0.5162, 0.6209], ["Hf", 0.5051, 0.903, 0.6986], ["Hf", 0.7243, 0.2812, 0.7025], ["O", 0.0105, 0.0253, 0.9622], ["O", 0.5227, 0.0221, 0.6226], ["O", 0.0414, 0.5105, 0.6234], ["Hf", 0.4086, 0.5669, 0.8068], ["O", 0.758, 0.2018, 0.9052], ["O", 0.0724, 0.7299, 0.673], ["O", 0.4576, 0.9983, 0.9134], ["O", 0.8817, 0.8386, 0.915], ["Hf", 0.3214, 0.4617, 0.7002], ["Hf", 0.8545, 0.1437, 0.879], ["Ca", 0.6034, 0.7378, 0.8646], ["Hf", 0.3181, 0.7727, 0.7533], ["O", 0.2813, 0.2769, 0.6794], ["O", 0.3793, 0.3582, 0.7328], ["O", 0.444, 0.2529, 0.9119], ["O", 0.8595, 0.235, 0.7204], ["O", 0.181, 0.3409, 0.9619], ["O", 0.911, 0.297, 0.8516], ["O", 0.8652, 0.4755, 0.7235], ["Hf", 0.8828, 0.6915, 0.8885], ["O", 0.9961, 0.6241, 0.862], ["O", 0.6345, 0.331, 0.6235], ["O", 0.2601, 0.1347, 0.782], ["O", 0.8661, 0.2083, 0.9594], ["O", 0.2939, 0.7236, 0.9082], ["O", 0.5573, 0.2243, 0.7273], ["Hf", 0.6705, 0.7082, 0.9378], ["O", 0.6737, 0.6054, 0.9018], ["O", 0.7586, 0.4869, 0.8266], ["O", 0.8478, 0.2108, 0.6206], ["O", 0.3782, 0.7871, 0.6673], ["Ca", 0.5783, 0.3696, 0.7627], ["O", 0.7783, 0.5767, 0.7752], ["Hf", 0.1042, 0.9579, 0.7646], ["O", 0.229, 0.411, 0.7894], ["Ca", 0.738, 0.0213, 0.6472], ["O", 0.0324, 0.4419, 0.918], ["O", 0.8397, 0.7152, 0.9634], ["O", 0.3203, 0.6663, 0.6186], ["Ca", 0.2444, 0.7078, 0.8605], ["O", 0.684, 0.8442, 0.6209], ["Hf", 0.4703, 0.1414, 0.9413], ["Hf", 0.0139, 0.8542, 0.9454], ["O", 0.3164, 0.686, 0.9609], ["O", 0.9658, 0.8429, 0.7931], ["O", 0.1432, 0.345, 0.7251], ["Hf", 0.9981, 0.3368, 0.646], ["O", 0.7843, 0.8001, 0.7328], ["O", 0.4788, 0.4285, 0.7971], ["O", 0.3106, 0.1172, 0.9627], ["O", 0.6266, 0.2914, 0.8624], ["Ca", 0.6448, 0.8246, 0.7662], ["Hf", 0.8037, 0.6856, 0.8129], ["Hf", 0.6481, 0.6907, 0.7017], ["O", 0.6134, 0.0956, 0.679], ["Ca", 0.9529, 0.0934, 0.713], ["O", 0.3813, 0.631, 0.8423], ["Hf", 0.1972, 0.682, 0.6465], ["Hf", 0.5283, 0.3377, 0.8276], ["O", 0.6391, 0.8422, 0.9619], ["Hf", 0.465, 0.8399, 0.9342], ["O", 0.155, 0.5974, 0.7388], ["O", 0.7965, 0.4682, 0.8985], ["O", 0.5313, 0.9049, 0.74], ["O", 0.0575, 0.9648, 0.6746], ["O", 0.3273, 0.1567, 0.6252]]}, "structure_after_r2scan": {"lattice_angstrom": [[9.567, 5.524, 0.0], [-9.567, 5.524, 0.0], [0.0, 0.0, 48.047]], "sites_fractional": [["Ga", 0.0051, 0.5008, 0.5846], ["Ga", 0.1639, 0.8293, 0.5844], ["Ga", 0.9986, 0.9947, 0.5842], ["Ga", 0.1672, 0.3293, 0.5849], ["Ga", 0.3315, 0.665, 0.581], ["Ga", 0.3322, 0.164, 0.5854], ["Ga", 0.5019, 0.4988, 0.583], ["Ga", 0.6696, 0.8333, 0.584], ["Ga", 0.5021, 0.9978, 0.5844], ["Ga", 0.664, 0.3298, 0.5851], ["Ga", 0.8295, 0.6593, 0.5832], ["Ga", 0.8354, 0.171, 0.5829], ["N", 0.1645, 0.6664, 0.5695], ["N", 0.3322, 0.9971, 0.5719], ["N", 0.1664, 0.1625, 0.5714], ["N", 0.3326, 0.4954, 0.5707], ["N", 0.5017, 0.833, 0.5701], ["N", 0.4978, 0.3293, 0.5708], ["N", 0.6679, 0.6657, 0.5698], ["N", 0.8369, 0.003, 0.5709], ["N", 0.6662, 0.1665, 0.5705], ["N", 0.8338, 0.4936, 0.5715], ["N", 0.997, 0.8281, 0.5707], ["N", 0.0052, 0.3356, 0.5705], ["Ga", 0.1656, 0.6667, 0.5295], ["Ga", 0.3332, 0.9997, 0.5307], ["Ga", 0.1669, 0.1663, 0.5304], ["Ga", 0.333, 0.4986, 0.53], ["Ga", 0.5009, 0.8342, 0.5298], ["Ga", 0.4996, 0.3324, 0.5302], ["Ga", 0.667, 0.667, 0.5297], ["Ga", 0.834, 0.0005, 0.5302], ["Ga", 0.6664, 0.1669, 0.5301], ["Ga", 0.8334, 0.4986, 0.5304], ["Ga", 0.9997, 0.8326, 0.5301], ["Ga", 0.0012, 0.3342, 0.53], ["N", 0.0, 0.5, 0.5166], ["N", 0.1667, 0.8333, 0.5166], ["N", 0.0, 0.0, 0.5166], ["N", 0.1667, 0.3333, 0.5166], ["N", 0.3333, 0.6667, 0.5166], ["N", 0.3333, 0.1667, 0.5166], ["N", 0.5, 0.5, 0.5166], ["N", 0.6667, 0.8333, 0.5166], ["N", 0.5, 0.0, 0.5166], ["N", 0.6667, 0.3333, 0.5166], ["N", 0.8333, 0.6667, 0.5166], ["N", 0.8333, 0.1667, 0.5166], ["Ga", 0.0, 0.5, 0.4759], ["Ga", 0.1667, 0.8333, 0.4759], ["Ga", 0.0, 0.0, 0.4759], ["Ga", 0.1667, 0.3333, 0.4759], ["Ga", 0.3333, 0.6667, 0.4759], ["Ga", 0.3333, 0.1667, 0.4759], ["Ga", 0.5, 0.5, 0.4759], ["Ga", 0.6667, 0.8333, 0.4759], ["Ga", 0.5, 0.0, 0.4759], ["Ga", 0.6667, 0.3333, 0.4759], ["Ga", 0.8333, 0.6667, 0.4759], ["Ga", 0.8333, 0.1667, 0.4759], ["N", 0.1667, 0.6667, 0.4625], ["N", 0.3333, 1.0, 0.4625], ["N", 0.1667, 0.1667, 0.4625], ["N", 0.3333, 0.5, 0.4625], ["N", 0.5, 0.8333, 0.4625], ["N", 0.5, 0.3333, 0.4625], ["N", 0.6667, 0.6667, 0.4625], ["N", 0.8333, 1.0, 0.4625], ["N", 0.6667, 0.1667, 0.4625], ["N", 0.8333, 0.5, 0.4625], ["N", 0.0, 0.8333, 0.4625], ["N", 1.0, 0.3333, 0.4625], ["Ga", 0.1667, 0.6667, 0.4218], ["Ga", 0.3333, 1.0, 0.4218], ["Ga", 0.1667, 0.1667, 0.4218], ["Ga", 0.3333, 0.5, 0.4218], ["Ga", 0.5, 0.8333, 0.4218], ["Ga", 0.5, 0.3333, 0.4218], ["Ga", 0.6667, 0.6667, 0.4218], ["Ga", 0.8333, 1.0, 0.4218], ["Ga", 0.6667, 0.1667, 0.4218], ["Ga", 0.8333, 0.5, 0.4218], ["Ga", 0.0, 0.8333, 0.4218], ["Ga", 1.0, 0.3333, 0.4218], ["N", 0.0, 0.5, 0.4085], ["N", 0.1667, 0.8333, 0.4085], ["N", 0.0, 0.0, 0.4085], ["N", 0.1667, 0.3333, 0.4085], ["N", 0.3333, 0.6667, 0.4085], ["N", 0.3333, 0.1667, 0.4085], ["N", 0.5, 0.5, 0.4085], ["N", 0.6667, 0.8333, 0.4085], ["N", 0.5, 0.0, 0.4085], ["N", 0.6667, 0.3333, 0.4085], ["N", 0.8333, 0.6667, 0.4085], ["N", 0.8333, 0.1667, 0.4085], ["Ga", 0.0, 0.5, 0.3677], ["Ga", 0.1667, 0.8333, 0.3677], ["Ga", 0.0, 0.0, 0.3677], ["Ga", 0.1667, 0.3333, 0.3677], ["Ga", 0.3333, 0.6667, 0.3677], ["Ga", 0.3333, 0.1667, 0.3677], ["Ga", 0.5, 0.5, 0.3677], ["Ga", 0.6667, 0.8333, 0.3677], ["Ga", 0.5, 0.0, 0.3677], ["Ga", 0.6667, 0.3333, 0.3677], ["Ga", 0.8333, 0.6667, 0.3677], ["Ga", 0.8333, 0.1667, 0.3677], ["N", 0.1667, 0.6667, 0.3544], ["N", 0.3333, 1.0, 0.3544], ["N", 0.1667, 0.1667, 0.3544], ["N", 0.3333, 0.5, 0.3544], ["N", 0.5, 0.8333, 0.3544], ["N", 0.5, 0.3333, 0.3544], ["N", 0.6667, 0.6667, 0.3544], ["N", 0.8333, 1.0, 0.3544], ["N", 0.6667, 0.1667, 0.3544], ["N", 0.8333, 0.5, 0.3544], ["N", 0.0, 0.8333, 0.3544], ["N", 1.0, 0.3333, 0.3544], ["H", 0.3333, 1.0, 0.3332], ["H", 0.1667, 0.1667, 0.3332], ["H", 0.3333, 0.5, 0.3332], ["H", 0.5, 0.8333, 0.3332], ["H", 0.6667, 0.6667, 0.3332], ["H", 0.6667, 0.1667, 0.3332], ["H", 0.8333, 0.5, 0.3332], ["H", 0.0, 0.8333, 0.3332], ["H", 1.0, 0.3333, 0.3332], ["Ga", 0.9938, 0.5018, 0.0005], ["Ga", 0.1703, 0.8331, 0.0012], ["Ga", 0.0014, 0.0088, 0.0006], ["Ga", 0.1747, 0.34, 0.0003], ["Ga", 0.3316, 0.6684, 0.9998], ["Ga", 0.3268, 0.1603, 0.9995], ["Ga", 0.5051, 0.5059, 0.9969], ["Ga", 0.662, 0.8357, 0.9999], ["Ga", 0.4998, 0.9977, 0.0022], ["Ga", 0.6634, 0.3319, 0.998], ["Ga", 0.8339, 0.674, 0.0011], ["Ga", 0.836, 0.1726, 0.9992], ["N", 0.1633, 0.6636, 0.014], ["N", 0.3337, 0.9991, 0.0147], ["N", 0.1681, 0.1702, 0.014], ["N", 0.3404, 0.5063, 0.0126], ["N", 0.4969, 0.8313, 0.0146], ["N", 0.4971, 0.3328, 0.0109], ["N", 0.6674, 0.6718, 0.0136], ["N", 0.8319, 0.004, 0.0124], ["N", 0.6693, 0.17, 0.0129], ["N", 0.8257, 0.5011, 0.0128], ["N", 0.0041, 0.8411, 0.0133], ["N", 0.003, 0.3379, 0.013], ["Ga", 0.1666, 0.6661, 0.0543], ["Ga", 0.3332, 1.0, 0.0545], ["Ga", 0.1673, 0.1673, 0.0542], ["Ga", 0.3352, 0.5014, 0.0534], ["Ga", 0.4993, 0.8325, 0.0545], ["Ga", 0.4998, 0.3338, 0.0527], ["Ga", 0.666, 0.667, 0.0538], ["Ga", 0.8327, 0.0004, 0.0536], ["Ga", 0.6676, 0.1677, 0.0537], ["Ga", 0.8317, 0.4997, 0.0538], ["Ga", 0.0008, 0.8347, 0.0541], ["Ga", 0.0007, 0.3339, 0.0537], ["N", 0.0, 0.5, 0.0674], ["N", 0.1667, 0.8333, 0.0674], ["N", 0.0, 0.0, 0.0674], ["N", 0.1667, 0.3333, 0.0674], ["N", 0.3333, 0.6667, 0.0674], ["N", 0.3333, 0.1667, 0.0674], ["N", 0.5, 0.5, 0.0674], ["N", 0.6667, 0.8333, 0.0674], ["N", 0.5, 0.0, 0.0674], ["N", 0.6667, 0.3333, 0.0674], ["N", 0.8333, 0.6667, 0.0674], ["N", 0.8333, 0.1667, 0.0674], ["Ga", 0.0, 0.5, 0.1081], ["Ga", 0.1667, 0.8333, 0.1081], ["Ga", 0.0, 0.0, 0.1081], ["Ga", 0.1667, 0.3333, 0.1081], ["Ga", 0.3333, 0.6667, 0.1081], ["Ga", 0.3333, 0.1667, 0.1081], ["Ga", 0.5, 0.5, 0.1081], ["Ga", 0.6667, 0.8333, 0.1081], ["Ga", 0.5, 0.0, 0.1081], ["Ga", 0.6667, 0.3333, 0.1081], ["Ga", 0.8333, 0.6667, 0.1081], ["Ga", 0.8333, 0.1667, 0.1081], ["N", 0.1667, 0.6667, 0.1214], ["N", 0.3333, 1.0, 0.1214], ["N", 0.1667, 0.1667, 0.1214], ["N", 0.3333, 0.5, 0.1214], ["N", 0.5, 0.8333, 0.1214], ["N", 0.5, 0.3333, 0.1214], ["N", 0.6667, 0.6667, 0.1214], ["N", 0.8333, 1.0, 0.1214], ["N", 0.6667, 0.1667, 0.1214], ["N", 0.8333, 0.5, 0.1214], ["N", 0.0, 0.8333, 0.1214], ["N", 1.0, 0.3333, 0.1214], ["Ga", 0.1667, 0.6667, 0.1622], ["Ga", 0.3333, 1.0, 0.1622], ["Ga", 0.1667, 0.1667, 0.1622], ["Ga", 0.3333, 0.5, 0.1622], ["Ga", 0.5, 0.8333, 0.1622], ["Ga", 0.5, 0.3333, 0.1622], ["Ga", 0.6667, 0.6667, 0.1622], ["Ga", 0.8333, 1.0, 0.1622], ["Ga", 0.6667, 0.1667, 0.1622], ["Ga", 0.8333, 0.5, 0.1622], ["Ga", 0.0, 0.8333, 0.1622], ["Ga", 1.0, 0.3333, 0.1622], ["N", 0.0, 0.5, 0.1755], ["N", 0.1667, 0.8333, 0.1755], ["N", 0.0, 0.0, 0.1755], ["N", 0.1667, 0.3333, 0.1755], ["N", 0.3333, 0.6667, 0.1755], ["N", 0.3333, 0.1667, 0.1755], ["N", 0.5, 0.5, 0.1755], ["N", 0.6667, 0.8333, 0.1755], ["N", 0.5, 0.0, 0.1755], ["N", 0.6667, 0.3333, 0.1755], ["N", 0.8333, 0.6667, 0.1755], ["N", 0.8333, 0.1667, 0.1755], ["Ga", 0.0, 0.5, 0.2162], ["Ga", 0.1667, 0.8333, 0.2162], ["Ga", 0.0, 0.0, 0.2162], ["Ga", 0.1667, 0.3333, 0.2162], ["Ga", 0.3333, 0.6667, 0.2162], ["Ga", 0.3333, 0.1667, 0.2162], ["Ga", 0.5, 0.5, 0.2162], ["Ga", 0.6667, 0.8333, 0.2162], ["Ga", 0.5, 0.0, 0.2162], ["Ga", 0.6667, 0.3333, 0.2162], ["Ga", 0.8333, 0.6667, 0.2162], ["Ga", 0.8333, 0.1667, 0.2162], ["N", 0.1667, 0.6667, 0.2295], ["N", 0.3333, 1.0, 0.2295], ["N", 0.1667, 0.1667, 0.2295], ["N", 0.3333, 0.5, 0.2295], ["N", 0.5, 0.8333, 0.2295], ["N", 0.5, 0.3333, 0.2295], ["N", 0.6667, 0.6667, 0.2295], ["N", 0.8333, 1.0, 0.2295], ["N", 0.6667, 0.1667, 0.2295], ["N", 0.8333, 0.5, 0.2295], ["N", 0.0, 0.8333, 0.2295], ["N", 1.0, 0.3333, 0.2295], ["H", 0.3333, 1.0, 0.2508], ["H", 0.1667, 0.1667, 0.2508], ["H", 0.3333, 0.5, 0.2508], ["H", 0.5, 0.8333, 0.2508], ["H", 0.6667, 0.6667, 0.2508], ["H", 0.6667, 0.1667, 0.2508], ["H", 0.8333, 0.5, 0.2508], ["H", 0.0, 0.8333, 0.2508], ["H", 1.0, 0.3333, 0.2508], ["O", 0.7024, 0.971, 0.8645], ["O", 0.8876, 0.3716, 0.675], ["Hf", 0.3532, 0.0334, 0.8091], ["O", 0.0245, 0.085, 0.7554], ["O", 0.512, 0.4503, 0.8602], ["Hf", 0.2079, 0.2699, 0.7605], ["Hf", 0.1705, 0.8995, 0.7001], ["O", 0.9604, 0.5063, 0.9628], ["O", 0.2306, 0.0695, 0.7256], ["O", 0.4495, 0.6611, 0.7126], ["Hf", 0.0376, 0.2183, 0.9405], ["O", 0.576, 0.3205, 0.675], ["O", 0.828, 0.7338, 0.8536], ["O", 0.4151, 0.7026, 0.7789], ["Hf", 0.4879, 0.1478, 0.6458], ["Hf", 0.3976, 0.2226, 0.7057], ["Ca", 0.5353, 0.0413, 0.8688], ["Hf", 0.6437, 0.498, 0.6477], ["O", 0.6558, 0.2934, 0.9581], ["O", 0.1371, 0.8004, 0.623], ["O", 0.147, 0.2978, 0.6237], ["O", 0.6425, 0.7089, 0.8075], ["O", 0.2511, 0.8833, 0.7757], ["O", 0.0175, 0.1468, 0.9025], ["O", 0.1674, 0.4939, 0.6771], ["O", 0.6507, 0.5316, 0.7227], ["Hf", 0.0244, 0.4369, 0.7136], ["O", 0.3099, 0.8532, 0.715], ["Hf", 0.8441, 0.4144, 0.8572], ["O", 0.5043, 0.533, 0.6746], ["O", 0.7817, 0.6819, 0.6712], ["O", 0.3365, 0.0606, 0.6767], ["Hf", 0.9656, 0.7949, 0.6466], ["O", 0.3664, 0.9109, 0.8373], ["Hf", 0.1465, 0.1445, 0.6494], ["O", 0.8213, 0.6358, 0.6219], ["O", 0.0498, 0.7337, 0.9159], ["O", 0.1456, 0.8006, 0.9633], ["O", 0.0114, 0.9743, 0.6229], ["O", 0.0342, 0.8064, 0.7324], ["O", 0.9834, 0.1634, 0.6665], ["Hf", 0.839, 0.6329, 0.7388], ["O", 0.5701, 0.7632, 0.9113], ["Hf", 0.1397, 0.6319, 0.9367], ["Ca", 0.4924, 0.6859, 0.6424], ["Hf", 0.5806, 0.3939, 0.8919], ["O", 0.4949, 0.9848, 0.9645], ["O", 0.6743, 0.8786, 0.6864], ["O", 0.5533, 0.5412, 0.9601], ["O", 0.5387, 0.192, 0.8006], ["Hf", 0.8389, 0.3466, 0.9341], ["O", 0.3468, 0.1573, 0.8374], ["O", 0.52, 0.5136, 0.621], ["Hf", 0.5016, 0.8903, 0.6995], ["Hf", 0.7181, 0.2745, 0.7027], ["O", 0.012, 0.0341, 0.9609], ["O", 0.5201, 0.0216, 0.6225], ["O", 0.0386, 0.5072, 0.6234], ["Hf", 0.4115, 0.5638, 0.806], ["O", 0.7761, 0.1985, 0.9042], ["O", 0.0718, 0.7294, 0.673], ["O", 0.4662, 0.9929, 0.9131], ["O", 0.8854, 0.8343, 0.914], ["Hf", 0.3173, 0.461, 0.6999], ["Hf", 0.8675, 0.1346, 0.8777], ["Ca", 0.6061, 0.7252, 0.8649], ["Hf", 0.315, 0.7697, 0.7535], ["O", 0.2794, 0.2796, 0.6791], ["O", 0.3756, 0.3597, 0.7323], ["O", 0.4425, 0.2439, 0.9131], ["O", 0.8532, 0.2292, 0.7206], ["O", 0.1957, 0.3397, 0.9628], ["O", 0.9142, 0.2872, 0.8506], ["O", 0.8596, 0.472, 0.7229], ["Hf", 0.8867, 0.6821, 0.8889], ["O", 0.9987, 0.6087, 0.863], ["O", 0.632, 0.3286, 0.6237], ["O", 0.2557, 0.1316, 0.7812], ["O", 0.8673, 0.205, 0.96], ["O", 0.2917, 0.7137, 0.9087], ["O", 0.5523, 0.2237, 0.7276], ["Hf", 0.6773, 0.7062, 0.938], ["O", 0.6808, 0.5963, 0.9035], ["O", 0.7581, 0.4759, 0.8274], ["O", 0.8449, 0.2062, 0.6206], ["O", 0.3784, 0.7845, 0.6668], ["Ca", 0.5733, 0.3599, 0.7643], ["O", 0.7771, 0.5641, 0.7755], ["Hf", 0.0986, 0.953, 0.7646], ["O", 0.2337, 0.4056, 0.7881], ["Ca", 0.7277, 0.0186, 0.6474], ["O", 0.0423, 0.4187, 0.9231], ["O", 0.8494, 0.728, 0.9635], ["O", 0.3168, 0.6646, 0.6184], ["Ca", 0.245, 0.6995, 0.8605], ["O", 0.6776, 0.8411, 0.6213], ["Hf", 0.4686, 0.1298, 0.9417], ["Hf", 0.0229, 0.866, 0.9443], ["O", 0.3133, 0.6807, 0.9614], ["O", 0.9628, 0.8342, 0.7934], ["O", 0.1386, 0.3428, 0.7245], ["Hf", 0.9947, 0.3325, 0.6459], ["O", 0.779, 0.7972, 0.7342], ["O", 0.4899, 0.4305, 0.7996], ["O", 0.3073, 0.1048, 0.9628], ["O", 0.626, 0.2801, 0.8638], ["Ca", 0.6513, 0.8394, 0.7686], ["Hf", 0.8006, 0.6742, 0.8125], ["Hf", 0.6486, 0.6912, 0.702], ["O", 0.6026, 0.0876, 0.6796], ["Ca", 0.9267, 0.0695, 0.712], ["O", 0.3845, 0.625, 0.8418], ["Hf", 0.1949, 0.6788, 0.6469], ["Hf", 0.5248, 0.3284, 0.8298], ["O", 0.6357, 0.8347, 0.9619], ["Hf", 0.4662, 0.831, 0.9341], ["O", 0.1526, 0.5945, 0.7382], ["O", 0.8027, 0.4589, 0.8995], ["O", 0.5279, 0.9036, 0.7411], ["O", 0.052, 0.9616, 0.6751], ["O", 0.3251, 0.1557, 0.625]]}, "definitions": "The barrier for holes is the channel's valence edge less the insulator's, and that for electrons is the insulator's conduction edge less the channel's. By our own rule, the glass's valence edge passes over one filled level for every 20 anions, which in oxides usually puts it 0.2 to 0.7 eV under the highest, and with nitrogen can put it further. Its conduction edge passes over up to as many empty levels that are spread over fewer than ten atoms.", "notes_on_the_results": {"known_limit": "Against 12 measured cases on GaN and SiC, ten of this method's conduction edges were within about 0.8 eV, as often high as low. MgO's was about 3 eV too low, and that of an oxide of Al and Ti 1.5 eV too high. So a change in the barrier for electrons between insulators was no better than predicting none. "}, "run_times": ["r²SCAN and HSE06 on the channel's crystal (4 atoms): 11 s on 16 vCPUs (Intel Xeon).", "melt, quench and vibrations of the glass with PET-MAD, 6 runs (98 atoms): 2,226 to 2,984 s each on 4 vCPUs (AMD EPYC).", "r²SCAN relaxation of the glass in the DFT code, 6 runs (98 atoms): 132 to 1,008 s each on 16 vCPUs (AMD EPYC, Intel Xeon).", "levels of the glass in the DFT code, once with HSE06 and twice with dielectric-dependent PBE0, 6 runs (98 atoms): 414 to 530 s each on 16 vCPUs (AMD EPYC).", "melt and quench of the insulator on the channel with PET-MAD, 10 runs (289 atoms): 1,021 to 2,024 s each on 16 vCPUs (AMD EPYC, Intel Xeon).", "r²SCAN relaxation of the stack in the DFT code, 10 runs (379 atoms): 470 to 674 s each on 16 vCPUs (AMD EPYC, Intel Xeon)."]}